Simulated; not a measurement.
{"formula": "CoZrF6", "space_group": "R-3m", "property": "effective masses", "method": {"name": "r²SCAN+U without spin–orbit coupling or phonons, as the bare bands' conductivity masses, averaged over each edge's carriers at 300 K", "program": "The DFT code and BoltzTraP2 26.3.1"}, "notes": ["A carrier's mass is the harmonic mean over directions.", "The distance to the next band is the least at one k-point, among the states within 0.1 eV of the edge.", "The masses are averaged over magnetic domains.", "The moments are held in their order, which a real crystal may have lost at 300 K. Another order, even of nearly the same energy, can halve or double a heavy mass.", "These masses can depend strongly on the U, and with the same U two codes differed by a quarter in one of our tests. Real carriers in such a crystal may hop as small polarons, which are left out.", "The remaining notes are on the crystal's structure and ground state.", "In our tests on five chlorides and bromides, the gap in r²SCAN with a U was up to 1.5 eV too narrow. We have tested no fluoride, whose gap may be several eV too narrow.", "r²SCAN+U can choose the wrong magnetic order, or give one to a crystal that really has none.", "With a U, an order of the d orbitals can distort a crystal far more than it really does."], "caution": "Some of these results are doubtful; see the notes after them.", "structure": {"cell": {"a": 5.749, "c": 13.852}, "sites": [["Co", "3a", 0, 0, 0], ["Zr", "3b", 0, 0, 0.5], ["F", "18h", 0.165, 0.835, 0.5838]], "relaxed_in": "r²SCAN+U (U = 2.3 eV on Co)", "starting_structure": "a measured one from the Crystallography Open Database"}, "values": {"electron_mass_mₑ": 11, "electron_masses_by_direction_mₑ": {"in the ab plane": 13, "along c": 9.2}, "electron_density_of_states_mass_mₑ": 8.8, "effective_density_of_conduction_states_at_300_K_per_cm3": 6.6e+20, "distance_to_the_next_conduction_band_of_its_spin_eV": 1.02, "hole_mass_mₑ": 31, "hole_masses_by_direction_mₑ": {"in the ab plane": 33, "along c": 29}, "hole_density_of_states_mass_mₑ": 27, "effective_density_of_valence_states_at_300_K_per_cm3": 3.6e+21, "distance_to_the_next_valence_band_of_its_spin_eV": 0.0}, "ground_state": {"method": "r²SCAN+U", "program": "dft", "energy_above_hull_meV_per_atom": 23, "magnetic_order": "antiferromagnetic"}, "notes_on_the_results": {"notes": ["The magnetic cell is twice as large as the crystal's primitive cell. That folds the bands, so the next band can be the same one, brought from another wavevector.", "The remaining notes are on the crystal's structure and ground state.", "The crystal's relaxation began in space group Fm-3m with 8 atoms in the primitive cell, and didn't keep that symmetry."], "on_the_method": {"known_error": "We have no test on magnets or on bands as narrow as its electrons' and holes', whose masses depend strongly on the functional and the U, and whose real carriers often hop as small polarons."}}, "run_times": {"this_property": ["r²SCAN+U single point with band energies, 4 runs (16 atoms, 200 k-points, spin-polarised): from 20 s (bands at 70 k-points) to 58 s (bands at 320 k-points) on 16 vCPUs, summing to 2.3 min.", "BoltzTraP2, band interpolation and Boltzmann transport (16 atoms, 6 bands, 99 irreducible k-points): 5 s on 4 vCPUs (AMD EPYC).", "Together these used 37 vCPU-minutes."]}}